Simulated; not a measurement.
{"formula": "SrBeTh2N4", "space_group": "Cmcm", "property": "refractive index and optical absorption", "method": {"name": "r²SCAN with spin–orbit coupling, by independent particles, with the shift that would give HSE06's gap without the coupling, and without excitons, local fields or phonons", "program": "dft", "known_error": "In our tests it missed 15 measured gaps of compounds of Tl, Pb or Bi by 0.4 eV on average, mostly too low, and eight refractive indices were 4% too high."}, "notes": ["Each transition is smeared by 0.1 eV, which limits how well an onset is placed.", "The onsets share the error of HSE06's gap. In our tests on 150 semiconductors to which it gave 1 to 4 eV, HSE06 missed the measured gap by 0.3 eV on average, and was up to about 1 eV too narrow in ionic ones.", "The remaining notes are on the crystal's structure and ground state.", "The gap in r²SCAN is typically 20 to 30% too narrow, by our tests.", "With spin–orbit coupling a gap in r²SCAN is usually too narrow, so it needn't be nearer the real one than the gap without."], "structure": {"cell": {"a": 3.695, "b": 12.081, "c": 11.551}, "sites": [["Sr", "4c", 0, 0.0894, 0.25], ["Be", "4c", 0, 0.8015, 0.25], ["Th", "8f", 0, 0.3683, 0.0596], ["N", "4a", 0, 0, 0], ["N", "4c", 0, 0.424, 0.25], ["N", "8f", 0, 0.2542, 0.6214]], "relaxed_in": "r²SCAN", "starting_structure": "a calculated one from the Alexandria database"}, "values": {"refractive_index_at_long_wavelengths": 2.49, "electronic_permittivity": 6.2, "refractive_index_at_589_nm": 2.66, "refractive_index_at_589_nm_by_polarisation": {"along a": 2.73, "along b": 2.64, "along c": 2.59}, "birefringence_at_long_wavelengths": 0.074, "birefringence_at_589_nm": 0.144, "abbe_number": null, "onset_of_direct_absorption_at_1_per_μm_eV": 2.57, "onset_above_band_gap_eV": 0.9, "onset_of_direct_absorption_at_10_per_μm_eV": 3.41, "direct_absorption_at_589_nm_per_μm": 0, "efficiency_of_an_ideal_solar_cell_0.5_μm_thick_by_direct_absorption_percent": 8.2}, "ground_state": {"method": "r²SCAN", "program": "dft", "energy_above_hull_meV_per_atom": 56, "magnetic_order": "none"}, "notes_on_the_results": {"notes": ["Every transition is moved up by 0.59 eV, which without the coupling would make the least direct gap 2.42 eV, as in HSE06. The coupling narrows r²SCAN's least direct gap by 0.26 eV, to 1.57 eV, which the shift makes 2.16 eV. It narrows r²SCAN's band gap by 0.30 eV, and the same change turns the 1.97 eV in HSE06 into 1.67 eV.", "Direct absorption that is under 1 per μm, but can still matter in a thick piece, begins at the least direct gap of 2.16 eV.", "Some polarisation reaches 1 per μm at 2.42 eV, and at 2.77 eV all of them do, a spread of 0.35 eV. By axis, it is first reached at 2.42 eV along a, 2.62 eV along b and 2.77 eV along c.", "Up to 9 eV, the mean ε₂, smoothed by 0.1 eV, has peaks of 7.8 at 4.9 eV and 7.9 at 6.4 eV.", "The mean index rises by 0.1819 from 656 to 486 nm, for an Abbe number of 9.1, which doesn't count, since the crystal absorbs at or near those wavelengths.", "Sunlight (AM1.5G) offers 23.4 mA/cm² above the band gap of 1.67 eV, of which a film 500 nm thick on a mirror, with no reflection at its front, absorbs 6.6 by direct transitions. With only the radiative loss of a perfect absorber with that gap, a film's efficiency would be 8.2%. With so indirect a gap a real film also absorbs with a phonon's help, as silicon does, and could be far more efficient.", "Without the coupling, by the same functional and shift, absorption would reach 1 per μm at 2.70 eV, which is 0.73 eV above its band gap of 1.97 eV; the spread between polarisations would be 0.20 eV; the index at 589 nm would be 2.64; a film's efficiency would be 6.4%."]}, "run_times": {"this_property": ["r²SCAN single point (16 atoms, 48 k-points): 9 s on 4 vCPUs (Intel Xeon).", "HSE06 single point (16 atoms, 96 k-points): 47 s on 16 vCPUs (Intel Xeon).", "r²SCAN+SOC single point with band energies (16 atoms, 48 k-points, with a search for the band edges over many further k-points): 55 s on 16 vCPUs (Intel Xeon).", "r²SCAN+SOC single point with independent-particle optics (16 atoms, 96 k-points, 2,592-point k-mesh for the optics, 336 bands): 22 min on 16 vCPUs (Intel Xeon).", "r²SCAN single point with independent-particle optics (16 atoms, 96 k-points, 2,592-point k-mesh for the optics, 168 bands): 2.9 min on 16 vCPUs (Intel Xeon).", "r²SCAN single point with independent-particle optics (16 atoms, 80 k-points, 40-point k-mesh for the optics, 168 bands, k·p interpolation between the k-points): 93 s on 4 vCPUs (Intel Xeon).", "Together these used 7.1 vCPU-hours."]}}